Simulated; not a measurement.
{"material": "Cu(111) on HfO₂(111) (baddeleyite structure)", "family": "metal films on oxides and halides", "design": {"metal": "Cu(111)", "substrate": "HfO2(111)"}, "interface": "Cu(111) on HfO₂(111) (baddeleyite structure)", "metal_structure": "fcc", "model": "A clean film on a clean face, at 0 K. It is strained to a common cell with at least six of its atoms to a layer, and never to a smaller one or a multiple of that, even where the two lattices match, so it usually meets the face at many different sites. The work of adhesion is the work to part them, or twice the metal's surface energy if that is less. The contact angle follows from it by the Young–Dupré equation.", "method": "r²SCAN+rVV10 with PAW at 450 eV, in the DFT code. The learned potential PET-MAD searched for the face's reconstruction and the film's placing, and DFT relaxed the lowest that it found, with the ceramic's lower half held and the film's outer layers rigid. There is no dipole correction. Each material's crystal and surface energy, and an insulator's band edges, were calculated once beforehand, and aren't among this design's timed runs.", "check_against_measurements": {"summary": "The work of adhesion was compared with published wetting, mostly read at second hand (Harding 1970, Ogino 1973, Li 1992, Gladkikh 2015, and others). Nearly all is of liquid drops, whose works were divided by 0.78, the median ratio of the liquids' measured tensions to the calculated surface energies. On 46 pairs, changes were 0.73 J/m² off, against 0.84 for predicting none, but changes of substrate alone were no better than predicting none, and Fe, Co and Ni on silica came out about 1 J/m² too low. So the least change is supported only for a change of metal. A single contact angle, fitted to all pairs, does better, at 0.60. Pairs that reacted in the laboratory were left out, though some are allowed here, such as Ti on MgO. The angle was not scored, and the height and the barrier are unchecked. Three pairs that were found later, on Y₂O₃ and BaTiO₃, were missed by 0.4 to 0.6 J/m², and leave those figures nearly as they are. Only 16 of the listed crystals were compared, so the rest are unchecked, as are films of Sb, Bi and compounds.", "properties": {"work of adhesion": {"bar": "missed, with an error in a change of 0.73 J/m² where at most 0.45 was allowed, and 73% of signs right where 80% were needed", "least_change_taken_as_resolved": "0.8 J/m²"}}, "failed": {"a work of adhesion's change between two substrates": "an error in a change of 0.68 J/m², against a bar of 0.45 and 0.60 for predicting no change"}}, "work_of_adhesion_J_per_m2": 1.0, "work_to_part_J_per_m2": 1.0, "work_to_part_before_sides_relax_J_per_m2": 1.29, "work_to_part_by_PET_MAD_J_per_m2": 0.63, "contact_angle_degrees": 118, "metal_surface_energy_J_per_m2": 1.85, "ceramic_surface_energy_mean_of_both_faces_J_per_m2": 1.7, "first_layer_above_highest_ceramic_atom_angstrom": 1.64, "first_layer_to_nearest_ceramic_atom": {"Cu–O": {"least_angstrom": 2.08, "mean_angstrom": 2.46}, "Cu–Hf": {"least_angstrom": 2.89, "mean_angstrom": 3.15}}, "area_angstrom2": 48.7, "film_principal_strains": [0.0454, -0.0572], "angle_as_laid_between_film_shortest_in_plane_bond_and_face_shortest_repeat_degrees": 0.0, "k_mesh": [4, 4, 1], "electron_barrier_with_HSE06_edges_eV": 1.81, "ceramic_HSE06_gap_on_its_mesh_eV": 5.71, "barrier_range_over_the_middle_atoms_eV": 0.92, "barrier_definition": "The bulk's HSE06 conduction edge, lined up on the electrostatic potential at the slab's middle atoms, less the slab's r²SCAN+rVV10 Fermi level. The range is the span of those atoms' line-ups. That span is between single sites of a thin, relaxed slab, and isn't the mean's error. In 101 test designs the innermost atoms alone moved the mean by at most about 0.25 eV.", "bulk_HSE06_and_r2SCAN_edges_seconds_on_16_CPUs": 60, "structure_relaxed_by_PET_MAD": {"cell_angstrom": [[7.267, 0.0, 0.0], [-3.101, 6.702, 0.0], [0.0, 0.0, 26.783]], "elements": ["O", "O", "O", "O", "Hf", "Hf", "Hf", "Hf", "O", "O", "O", "O", "O", "O", "O", "O", "Hf", "Hf", "Hf", "Hf", "O", "O", "O", "O", "O", "O", "O", "O", "Hf", "Hf", "Hf", "Hf", "O", "O", "O", "O", "Cu", "Cu", "Cu", "Cu", "Cu", "Cu", "Cu", "Cu", "Cu", "Cu", "Cu", "Cu", "Cu", "Cu", "Cu", "Cu", "Cu", "Cu", "Cu", "Cu", "Cu", "Cu", "Cu", "Cu", "Cu", "Cu", "Cu", "Cu", "Cu", "Cu", "Cu", "Cu", "Cu", "Cu", "Cu", "Cu"], "positions_angstrom": [[3.306, 3.54, 5.5], [-1.061, 2.864, 5.762], [1.013, 5.406, 5.832], [-2.454, 6.222, 6.024], [2.962, 5.24, 6.432], [-0.739, 4.831, 6.506], [4.325, 2.302, 6.684], [0.366, 1.568, 6.77], [5.73, 0.674, 7.08], [2.417, 1.566, 7.152], [4.611, 4.088, 7.614], [0.294, 3.426, 7.744], [-0.493, 5.786, 8.302], [2.439, 5.121, 8.471], [0.431, 0.906, 8.705], [4.34, 1.838, 8.887], [2.438, 0.87, 9.251], [5.83, 0.379, 9.336], [0.58, 4.411, 9.484], [4.0, 3.918, 9.603], [2.122, 2.955, 9.975], [-1.274, 3.902, 10.179], [0.88, 6.359, 10.364], [3.788, 5.7, 10.56], [6.164, 1.372, 11.108], [1.858, 0.739, 11.288], [4.016, 3.194, 11.705], [0.704, 4.126, 11.8], [-1.221, 3.168, 12.136], [2.134, 2.595, 12.155], [4.096, 6.658, 12.335], [0.317, 6.204, 12.371], [-1.537, 5.263, 12.701], [2.271, 6.195, 12.994], [0.281, 1.907, 13.08], [3.123, 1.245, 13.445], [2.627, 11.31, 14.814], [4.688, 6.767, 15.305], [7.489, 11.229, 15.166], [3.708, 9.044, 14.997], [9.563, 6.737, 15.031], [5.04, 11.26, 15.16], [8.558, 9.058, 14.88], [7.098, 6.8, 15.198], [6.135, 9.094, 15.244], [3.715, 12.114, 17.127], [5.833, 7.67, 17.238], [1.305, 12.11, 17.23], [4.77, 9.878, 17.188], [3.377, 7.691, 17.144], [6.151, 12.174, 17.17], [2.358, 9.921, 16.956], [8.26, 7.711, 17.132], [7.213, 9.922, 17.226], [7.98, 6.287, 19.227], [6.947, 8.521, 19.227], [5.558, 6.287, 19.227], [5.913, 10.755, 19.227], [4.524, 8.521, 19.227], [3.136, 6.287, 19.227], [3.491, 10.755, 19.227], [2.102, 8.521, 19.227], [1.068, 10.755, 19.227], [2.339, 11.499, 21.283], [4.406, 7.032, 21.283], [7.183, 11.499, 21.283], [3.372, 9.265, 21.283], [9.251, 7.032, 21.283], [4.761, 11.499, 21.283], [8.217, 9.265, 21.283], [6.828, 7.032, 21.283], [5.795, 9.265, 21.283]]}, "structure_relaxed_by_DFT": {"cell_angstrom": [[7.267, 0.0, 0.0], [-3.101, 6.702, 0.0], [0.0, 0.0, 26.783]], "elements": ["O", "O", "O", "O", "Hf", "Hf", "Hf", "Hf", "O", "O", "O", "O", "O", "O", "O", "O", "Hf", "Hf", "Hf", "Hf", "O", "O", "O", "O", "O", "O", "O", "O", "Hf", "Hf", "Hf", "Hf", "O", "O", "O", "O", "Cu", "Cu", "Cu", "Cu", "Cu", "Cu", "Cu", "Cu", "Cu", "Cu", "Cu", "Cu", "Cu", "Cu", "Cu", "Cu", "Cu", "Cu", "Cu", "Cu", "Cu", "Cu", "Cu", "Cu", "Cu", "Cu", "Cu", "Cu", "Cu", "Cu", "Cu", "Cu", "Cu", "Cu", "Cu", "Cu"], "positions_angstrom": [[3.306, 3.54, 5.5], [-1.061, 2.864, 5.762], [1.013, 5.406, 5.832], [-2.454, 6.222, 6.024], [2.962, 5.24, 6.432], [-0.739, 4.831, 6.506], [4.325, 2.302, 6.684], [0.366, 1.568, 6.77], [5.73, 0.674, 7.08], [2.417, 1.566, 7.152], [4.611, 4.088, 7.614], [0.294, 3.426, 7.744], [-0.493, 5.786, 8.302], [2.439, 5.121, 8.471], [0.431, 0.906, 8.705], [4.34, 1.838, 8.887], [2.438, 0.87, 9.251], [5.83, 0.379, 9.336], [0.58, 4.411, 9.484], [4.001, 3.913, 9.619], [2.112, 2.954, 9.956], [-1.278, 3.914, 10.153], [0.878, 6.361, 10.343], [3.767, 5.689, 10.551], [6.188, 1.39, 11.064], [1.859, 0.734, 11.26], [4.019, 3.144, 11.668], [0.701, 4.123, 11.764], [-1.224, 3.172, 12.129], [2.126, 2.591, 12.162], [4.098, 6.66, 12.324], [0.296, 6.192, 12.358], [-1.567, 5.251, 12.642], [2.255, 6.247, 12.94], [0.27, 1.904, 13.052], [3.088, 1.22, 13.415], [2.626, 11.296, 14.824], [4.688, 6.766, 15.245], [7.481, 11.233, 15.094], [3.706, 9.042, 14.975], [9.56, 6.748, 14.987], [5.044, 11.266, 15.088], [8.564, 9.071, 14.903], [7.098, 6.79, 15.151], [6.133, 9.099, 15.185], [3.735, 12.112, 17.083], [5.843, 7.676, 17.17], [1.325, 12.097, 17.157], [4.791, 9.884, 17.137], [3.393, 7.676, 17.099], [6.169, 12.158, 17.116], [2.383, 9.904, 16.979], [8.272, 7.697, 17.079], [7.232, 9.912, 17.16], [7.995, 6.282, 19.162], [6.961, 8.516, 19.162], [5.572, 6.282, 19.162], [5.927, 10.75, 19.162], [4.539, 8.516, 19.162], [3.15, 6.282, 19.162], [3.505, 10.75, 19.162], [2.116, 8.516, 19.162], [1.083, 10.75, 19.162], [2.353, 11.494, 21.218], [4.42, 7.026, 21.218], [7.198, 11.494, 21.218], [3.387, 9.26, 21.218], [9.265, 7.026, 21.218], [4.775, 11.494, 21.218], [8.231, 9.26, 21.218], [6.843, 7.026, 21.218], [5.809, 9.26, 21.218]]}, "run_times": ["search of a film's placings with PET-MAD (72 atoms): 57 s on 16 vCPUs (AMD EPYC).", "r²SCAN+rVV10 relaxation of a slab, 5 runs (36 to 72 atoms): 51 to 250 s each on 16 vCPUs (AMD EPYC, Intel Xeon).", "r²SCAN+rVV10 levels of a slab (72 atoms): 83 s on 16 vCPUs (Intel Xeon)."]}